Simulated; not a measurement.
{"formula": "LaGaO3", "space_group": "Pnma", "property": "the thermal expansion, the Grüneisen parameter, and the volume and bulk modulus when warm", "method": {"name": "quasi-harmonic phonons, starting from the crystal as relaxed in r²SCAN", "program": "The DFT code; the learned potential PET-MAD; the learned potential PET-OMat", "settings": {"functional": "r2SCAN", "axes": false}, "run_in": "r²SCAN", "by_quantity": ["bulk modulus: r²SCAN, Reuss's bound at 300 K", "Grüneisen parameter: r²SCAN, quasi-harmonic to first order, at 300 K", "heat capacity: r²SCAN, quasi-harmonic to first order, at constant pressure, with the electrons' part, if any, at 300 K", "linear thermal expansion: r²SCAN, quasi-harmonic to first order, at 300 K; a mean over directions", "mean linear thermal expansion: r²SCAN, quasi-harmonic to first order; a mean over directions"], "in_general": "Phonons at a few wavevectors are calculated with the crystal pulled and pushed, after relaxing it in the chosen functional. Grüneisen's relation gives the expansion, at the volume of 0 K. Further anharmonicity and magnetic disorder are left out. For 50 simple crystals at 300 K, PBEsol and r²SCAN were typically 5–10% off measurement, and one time in ten a quarter off (Adachi, 2009; Corruccini and Gniewek, 1961; others). The DFT code gives the forces and stresses. Our own scripts take the compliance and the phonons by finite differences, and sum over the modes. Learned potentials, on structures that they relaxed, usually guide the choice of wavevectors and swelling.", "caveats": ["Learned potentials only chose its wavevectors and screened its stability.", "This first-order formula was chosen here over the full quasi-harmonic one because it matched measured expansions better, and this crystal may have been among those compared."]}, "values": {"mean_linear_thermal_expansion_at_300_K_by_r²SCAN_in_10⁻⁶/K": 7.4, "mean_linear_thermal_expansion_from_300_to_1000_K_by_r²SCAN_in_10⁻⁶/K": 8.7, "mean_Grüneisen_parameter_at_300_K_by_r²SCAN": 1.36, "thermal_pressure_coefficient_at_300_K_by_r²SCAN_in_MPa/K": 3.86, "Reuss_bulk_modulus_at_300_K_by_r²SCAN_in_GPa": "171.9 (and 178.8 at 0 K without vibrations)", "heat_capacity_at_constant_pressure_at_300_K_by_r²SCAN_in_J/(K·mol_of_atoms)": 20.5, "volume_at_300_K_with_vibrations_by_r²SCAN_in_Å³_per_atom": "11.95 (and 11.82 without them)", "mean_linear_thermal_expansion_at_300_K_in_the_full_quasi-harmonic_approximation_by_r²SCAN_in_10⁻⁶/K": 7.6, "share_of_the_positive_part_of_the_expansion_at_300_K_that_modes_with_a_negative_Grüneisen_parameter_cancel_by_r²SCAN_in_%": 0}, "structure": {"cell": {"a": 5.501, "b": 7.782, "c": 5.522}, "sites": [["La", "4c", 0.0203, 0.25, 0.4947], ["Ga", "4a", 0, 0, 0], ["O", "4c", -0.0086, 0.25, 0.9307], ["O", "8d", 0.2261, 0.5371, 0.7267]], "relaxed_in": "r²SCAN", "starting_structure": "a measured one from the Crystallography Open Database"}, "notes_on_the_results": {"notes": ["Thermal expansion, quasi-harmonic to first order, in the DFT code with r²SCAN. The phonons are frozen waves at one special wavevector, in a supercell of 40 atoms, with the crystal pulled and pushed by up to 0.8%. The wavevectors were chosen by the learned potentials PET-MAD and PET-OMat, which give 8.8 and 9.4 × 10⁻⁶/K for the mean coefficient, on structures that the potentials relaxed and DFT didn't. To judge by them, this set may miss the mean coefficient by 0.4 × 10⁻⁶/K.", "At 300 K the mean linear coefficient is 7.4 × 10⁻⁶/K. The mean coefficient is 3.0 at 100 K, 5.9 at 200 K, 8.1 at 400 K, 8.6 at 500 K, 9.0 at 700 K, 9.2 at 1000 K and 9.3 at 1300 K, and averages 8.7 from 300 to 1000 K. The modes and the stiffness are kept as at 0 K, so a real crystal's coefficient usually rises further when hot.", "At 300 K the coefficient is the mean Grüneisen parameter, 1.36, times the heat capacity, 2.83 J/(K cm³), over three times the bulk modulus, 174.3 GPa by Reuss's bound, all at the volume that zero-point motion gives at 0 K. The first two multiply to the thermal pressure coefficient, by which the pressure rises at fixed volume: 3.86 MPa/K. The full quasi-harmonic approximation, which lets the crystal soften as it swells and here, as a simplification, takes each frequency as a straight line in the strain, gives 7.6 × 10⁻⁶/K, and in insulators tends to overshoot.", "The lowest third of the modes, at 135 cm⁻¹ on average and with 53% of their kinetic energy on La, have a Grüneisen parameter of 1.18, and add 2.5 × 10⁻⁶/K to the mean coefficient. For the middle third (278 cm⁻¹, 52% on O) those are 1.25 and 2.4, and for the highest (514 cm⁻¹, 97% on O) 1.81 and 2.5. In our test, a finer set of wavevectors typically moved such a parameter by under 0.1, but by up to 0.4, and a frequency by up to 6%. No mode at these wavevectors has a negative Grüneisen parameter.", "Zero-point motion changes the static crystal's volume by +0.69%, and warming to 300 K by a further +0.37%, which makes 11.95 Å³ per atom. That takes the bulk modulus from the static crystal's 178.8 GPa to 171.9. The heat capacity at 300 K is 20.3 J/(K·mol of atoms) at constant volume, and 20.5 at constant pressure.", "The calculated modes' frequencies follow, in cm⁻¹ at the volume of 0 K, with each one's Grüneisen parameter under an even pressure in brackets. At q = (0, 1/2, 1/2): 2 × 83 (0.76), 2 × 89 (0.79), 2 × 97 (1.43), 2 × 109 (1.89), 2 × 115 (1.70), 2 × 119 (1.34), 2 × 168 (0.96), 2 × 179 (1.11), 2 × 196 (1.09), 2 × 201 (0.65), 2 × 218 (0.90), 2 × 227 (1.05), 2 × 233 (1.59), 2 × 241 (1.30), 2 × 271 (1.34), 2 × 291 (1.17), 2 × 294 (1.39), 2 × 306 (1.82), 2 × 346 (1.20), 2 × 352 (0.72), 2 × 375 (1.28), 2 × 383 (1.19), 2 × 488 (2.68), 2 × 497 (2.48), 2 × 499 (2.49), 2 × 506 (2.32), 2 × 514 (0.99), 2 × 522 (0.95), 2 × 677 (2.01), 2 × 678 (1.98). Here q is in the reciprocal axes of the conventional cell.", "In DFT the crystal is stable at the wavevectors that were calculated, near the volume that zero-point motion gives it, and hasn't been tested elsewhere. It is stable throughout the zone in the learned potentials PET-MAD and PET-OMat, on structures that the potentials relaxed and DFT didn't. Left out are defects, melting and other changes of phase, and any anharmonicity beyond the modes' shift with strain."], "on_the_method": {"caveats": ["For the middle third (278 cm⁻¹, 52% on O) those are 1.25 and 2.4, and for the highest (514 cm⁻¹, 97% on O) 1.81 and 2.5. In our test, a finer set of wavevectors typically moved such a parameter by under 0.1, but by up to 0.4, and a frequency by up to 6%."]}}, "run_times": {"this_calculation": ["The learned potential PET-MAD, relaxation, and quasi-harmonic phonons in supercells (20-atom unit cell): 2.0 min on 4 vCPUs (Intel Xeon).", "The learned potential PET-OMat, relaxation, and quasi-harmonic phonons in supercells (20-atom unit cell): 87 s on 4 vCPUs (Intel Xeon).", "r²SCAN single point, 24 runs (20 atoms, 96 k-points): 10 to 13 s each on 4 vCPUs (AMD EPYC), summing to 4.8 min.", "r²SCAN single point, 16 runs (40 atoms, 16 k-points): 12 to 27 s each on 16 vCPUs, summing to 4.1 min.", "Together these used 98 vCPU-minutes."]}}